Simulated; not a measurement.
{"material": "amorphous Si₇₃N₂₇ at 2.443 g/cm³", "nominal_atomic_percent": {"N": 27.0, "Si": 73.0}, "how_its_cells_were_made": "Learned potentials (NEPs) cooled 6 melts of about 100 atoms (starting temperature 3000 to 3400 K) at 5.4 to 21 K/ps, at the stated density. Of several coolings of each, the amorphous one of lowest energy was annealed by the learned potential PET-MAD. The amorphous ones were 6 from NEP89. VASP, in r²SCAN+rVV10 without spin, then relaxed each glass's atoms at 0 K. Springs hindered gas molecules from forming while it was hot. The density is an input. So fast a quench leaves far more dangling bonds than a real film has, and the composition may really crystallise or unmix.", "cells": 6, "density": {"method": "It's an input.", "g_per_cm3": 2.44}, "pressure": {"method": "The static pressure at that density, in r²SCAN+rVV10 by our DFT code.", "known_error": "It was within 1.5 GPa of VASP's in 19 films. It depends on the quench, and isn't a prediction of a deposited film's stress.", "gpa": -1.8}, "thermal_conductivity": {"method": "Calculated by the harmonic theory of Allen and Feldman, in r²SCAN+rVV10 without spin, by our plane-wave PAW DFT code. That relaxed each cell's atoms again at its volume, to 0.003 eV/Å, and found its force constants by perturbation theory, at 500 eV and the k-point (¼, ¼, ¼). They were interpolated to 4×4×4 wavevectors, with the long-ranged forces of the Born charges. Those forces are left out in cells 2, 4, 5 and 6, where the filled and empty levels at that k-point, which may be a defect's, lie within 0.5 eV, and the levels there are smeared by 0.05 eV. A mode's diffusivity sums its couplings to the others by the heat flux, and we gave that sum's delta function a Gaussian's standard deviation of 1.2 to 1.4 meV, which is four spacings of the lower half of the modes. The modes have Bose–Einstein statistics, and the structure is frozen at every temperature. Anharmonicity, the long free paths of sound waves, any electrons' heat and a film's interfaces are left out.", "known_error": "It failed its check, and can read far too low. For 17 films of silicon nitride, silicon and carbon at room temperature, it gave a median 0.7 of the measured value, and 0.4 to 1.0 for eight in ten. It told them apart no better than one constant does. Hydrogenated silicon came out at a third of the measured value, and a bulk diamond-like carbon at under a tenth. Three carbon films read 0.8 to 1.5 at room temperature, and 0.4 to 0.9 at 100 K.", "numerical_tests": "In tests on ten networks' cells, more k-points moved the value at 300 K by 1% or less, and the Born charges' forces by up to 3%. Twice the atoms raised silicon's by 11%. VASP's force constants, with our own sum, agreed within about 1% in one cell.", "cautions": ["Some of these results are doubtful; see the notes after them."], "at_300_k_w_per_m_k": 0.808, "its_standard_error_over_the_cells": 0.01, "by_cell_at_300_k_w_per_m_k": {"1": 0.762, "2": 0.868, "3": 0.817, "4": 0.793, "5": 0.803, "6": 0.806}, "thermal_diffusivity_at_300_k_mm2_per_s": 0.459, "by_temperature_w_per_m_k": {"100 K": 0.426, "150 K": 0.595, "200 K": 0.7, "250 K": 0.766, "300 K": 0.808, "400 K": 0.858, "500 K": 0.884, "600 K": 0.899}, "notes_on_the_results": {"cautions": ["In every cell, halving or doubling the Gaussian changes the value at 100 K by 14 to 18%."]}}, "minimum_thermal_conductivity": {"method": "Cahill and Pohl's formula, for comparison, with the speeds of sound from Voigt's averages of VASP's r²SCAN+rVV10 elastic constants. For those a learned potential proposed how the ions follow a strain.", "known_error": "For 17 films, the value at 300 K was a median 0.75 of the measured one, and 0.55 to 1.5 for eight in ten. It told them apart no better than one constant does.", "longitudinal_and_transverse_speeds_km_per_s": [8.17, 4.81], "at_300_k_w_per_m_k": 1.2, "at_high_temperature_w_per_m_k": 1.5}, "thermodynamics": {"method": "Our harmonic sums over the same r²SCAN+rVV10 modes of our DFT code, at constant volume.", "known_error": "They weren't checked against measurements. They leave out anharmonicity, expansion, the glass transition and the configurational entropy.", "heat_capacity_j_per_g_k": {"100 K": 0.245, "150 K": 0.412, "200 K": 0.544, "250 K": 0.645, "300 K": 0.721, "400 K": 0.823, "500 K": 0.884, "600 K": 0.922}, "vibrational_entropy_at_300_k_j_per_k_and_mole_of_atoms": 15.9, "zero_point_energy_mev_per_atom": 80.2}, "vibrations": {"method": "Our sums over the same harmonic r²SCAN+rVV10 modes and Allen–Feldman diffusivities of our DFT code, with the cells pooled. A participation ratio is 1 where all atoms share a mode's energy equally.", "known_error": "They weren't checked against measurements. In four cells of various glasses, VASP's wavenumbers agreed within about 5 cm⁻¹ (root mean square). So small a cell describes the lowest band poorly, and overstates a localised mode's participation ratio.", "columns": ["per cent of the modes", "their mean diffusivity in mm²/s", "per cent of the conductivity at 300 K", "their mean participation ratio at Γ", "per cent of the infrared intensity at Γ, by the Born charges of cells 1 and 3"], "by_wavenumber_per_cm": {"0 to 100": [2.4, 2.057, 15.4, 0.26, 0.1], "100 to 200": [17.2, 0.645, 32.9, 0.45, 1.0], "200 to 300": [14.9, 0.58, 23.8, 0.51, 1.0], "300 to 400": [17.6, 0.397, 17.3, 0.47, 3.1], "400 to 500": [17.5, 0.2, 7.6, 0.37, 4.7], "500 to 600": [9.1, 0.112, 1.9, 0.22, 4.4], "600 to 700": [4.0, 0.061, 0.4, 0.15, 4.7], "700 to 800": [4.4, 0.038, 0.2, 0.07, 17.8], "800 to 900": [6.5, 0.066, 0.4, 0.11, 32.3], "900 to 1000": [4.7, 0.058, 0.2, 0.09, 24.0], "1000 to 1100": [1.4, 0.021, 0.0, 0.06, 6.8], "1100 to 1200": [0.3, 0.001, 0.0, 0.03, 0.2]}}, "run_times": ["r²SCAN+rVV10 relaxation, perturbation theory with a field and Allen–Feldman sums in our DFT code, 2 runs (97 atoms): 500 to 714 s each on 16 vCPUs (AMD EPYC).", "r²SCAN+rVV10 relaxation, perturbation theory and Allen–Feldman sums in our DFT code, 4 runs (97 to 103 atoms): 482 to 811 s each on 16 vCPUs (AMD EPYC)."]}